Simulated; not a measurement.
{"formula": "BaZnOS", "space_group": "Cmcm", "property": "the gap in a hybrid whose share of exact exchange follows the crystal's screening", "method": {"name": "a dielectric-dependent hybrid, starting from the crystal as relaxed in r²SCAN", "program": "dft", "run_in": "DD-r²SCANH with spin–orbit coupling", "in_general": "DD-r²SCANH is r²SCAN with a share 1/ε∞ of exact exchange at every range. Elements beyond Ni bring spin–orbit coupling, except beside some lanthanides. Zero-point motion, narrowing wide gaps by up to 1 eV, is omitted. Allowing for both, over 39 solids (Riemelmoser et al., 2026, Nat. Commun. 17, 8323) its mean error was 0.1 eV for gaps under 4.5 eV and 0.4 above. HSE06 rivals it only below 2 eV. The DFT code gives the permittivity and the levels, and our own scripts find the band edges among them.", "caveats": ["This hybrid has no fitted number, but its authors chose r²SCAN as its base by agreement with measured band gaps, and this crystal may have been among those compared."]}, "notes": ["The DFT code calculated the crystal as relaxed in r²SCAN, with no atom moved, in the dielectric-dependent hybrid DD-r²SCANH, which here is r²SCAN with 21.0% exact exchange at every range."], "structure": {"cell": {"a": 3.954, "b": 12.904, "c": 6.124}, "sites": [["Ba", "4c", 0, 0.3926, 0.25], ["Zn", "4c", 0, 0.0971, 0.25], ["O", "4a", 0, 0, 0], ["S", "4c", 0, 0.6918, 0.25]], "relaxed_in": "r²SCAN", "starting_structure": "a measured one from the Crystallography Open Database"}, "values": {"band_gap_by_DD-r²SCANH_in_eV": 4.09, "excess_of_the_least_direct_gap_over_the_band_gap_by_DD-r²SCANH_in_eV": 0.39, "electronic_permittivity_by_r²SCAN": 4.75}, "notes_on_the_results": {"notes": ["That share is the inverse of the electronic permittivity, which by perturbation theory in r²SCAN is 4.75, the mean of the principal values 4.44, 4.66 and 5.15.", "Band gap in DD-r²SCANH, with spin–orbit coupling: 4.09 eV, indirect, from Γ to the zone-boundary point k = (0, 1, 0). The least direct gap is 4.48 eV, at Γ. Without the coupling the band gap is the same. Here k is in the reciprocal axes of the conventional cell."]}, "run_times": {"this_calculation": ["r²SCAN DFPT permittivity and Born charges with their ground state (8 atoms, 120 k-points, further k-points of its own for the field's response): 15 s on 16 vCPUs (AMD EPYC).", "r²SCAN-based global hybrid single point (8 atoms, 72 k-points): 18 s on 16 vCPUs (AMD EPYC).", "r²SCAN+SOC single point with band energies (8 atoms, 48 k-points, with a search for the band edges over many further k-points): 7 s on 16 vCPUs (AMD EPYC).", "r²SCAN-based global hybrid+SOC single point (8 atoms, 72 k-points): 8.6 min on 16 vCPUs (Intel Xeon).", "Together these used 2.5 vCPU-hours."]}}